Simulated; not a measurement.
{"formula": "K2Nd2PaSe6", "space_group": "C2/m", "property": "relaxed structure and formation energy", "method": {"name": "r²SCAN+rVV10", "program": "our DFT code", "known_error": "On compounds of Pa to Cm in our tests, with or without rVV10, it missed over 50 measured formation enthalpies by 0.07 to 0.08 eV per atom and 147 volumes by 2.2% on average. Its competing phases and elements may have used any of our builds. Put on one zero, their energies agreed within 0.13 meV per atom in nine of ten, but about one magnetic run in fifty ended in another state."}, "notes": ["A learned potential took the relaxation's first steps, and DFT finished it. No distortion of lower symmetry was looked for, except any that an order of spins or orbitals brings, so the crystal may be unstable against one.", "The values with spin–orbit coupling rest on a further run, with no atom moved and the spins started along c. All the others leave it out. With Pa to Cm we haven't tested the coupling's effect on the formation energy against measurement, and it can differ much between functionals and between programs.", "The hull is built from a list of measured and predicted phases of these elements, in the same method. Most of those were relaxed by a learned potential and then loosely by DFT, which in a few left the potential's cell as it was.", "A label such as Se1 counts that element's sites, in the structure's order.", "The formation energy is relative to bcc K, double hcp Nd, tetragonal Pa and trigonal Se.", "Our list of phases has no other structure of this formula, so none was compared.", "Few compounds of Pa have been made, so a missing competing phase is likelier than usual.", "Nd is calculated as trivalent, with its 4f electrons held in the core, so their moment and levels are left out. Its PAW file is pslibrary's, regenerated with an added f projector that was set by agreement with VASP.", "Holding 4f in the core leaves false steps in formation energy from one lanthanide to the next. The energy above the hull mostly cancels these steps. A frozen 4f shell overstates the lanthanides' contraction. In our r²SCAN tests against measured cells, insulators' volumes were typically 2% too large with Pr or Nd and 1 to 2% too small with Dy to Tm, against 0.5% too large with Y, La or Lu.", "A partly filled 5f shell has several states in r²SCAN, and a calculation can end in one that is up to 0.1 eV per atom above the lowest, with another gap and another ranking of the magnetic orders.", "The moments on protactinium are the spins alone, without the orbital moment, which opposes the spin and is usually as large or larger. The real moments on protactinium, and their order, may be quite different, or they may vanish.", "Protactinium has no stable isotope, so this crystal is radioactive.", "In our tests on compounds of Th, Pa and U, spin–orbit coupling's change in the formation energy was up to 0.08 eV per atom more positive in VASP than in our DFT code.", "Its values with spin–orbit coupling are our DFT code's without it, plus the changes that VASP finds in r²SCAN, since our DFT code can't add it with our PAW files that hold 4f electrons in the core.", "r²SCAN+rVV10 can choose the wrong magnetic order, or give one to a crystal that really has none."], "caution": "Some of these results are doubtful; see the notes after them.", "values": {"formation_energy_eV_per_atom": -1.908, "energy_above_hull_meV_per_atom": 23, "band_gap_eV": 0.68, "gap_is_direct": false, "least_direct_gap_eV": 0.7, "density_g_per_cm3": 4.94, "volume_Å3_per_atom": 32.75, "magnetic_order_without_4f_moments": "ferromagnetic", "kind_of_order_is_decided_in_this_method": false, "net_moment_without_4f_moments_μB_per_formula_unit": 1.0, "formation_energy_with_spin_orbit_eV_per_atom": -1.895, "band_gap_with_spin_orbit_eV": 0.59, "dimensions_of_bonding": 3, "is_polar": false, "nearest_neighbours_Å": {"Pa–Se": 2.87, "Nd–Se": 2.96, "K–Se": 3.3}, "neighbours": {"K": "6 Se (2 at 3.30, 2 at 3.31 and 2 at 3.33 Å) [KSe₆ octahedron, angles 78 to 101°]", "Nd": "6 Se (4 at 2.96 and 2 at 2.97 Å) [NdSe₆ octahedron, angles 84 to 94°]", "Pa": "6 Se (2 at 2.87 and 4 at 2.88 Å) [PaSe₆ octahedron]", "Se1": "1 Pa at 2.87 Å, 2 Nd at 2.96 Å and 2 K at 3.30 Å", "Se2": "1 Pa at 2.88 Å, 2 Nd at 2.96 and 2.97 Å and 2 K at 3.31 and 3.33 Å"}, "lowest_mixture_of_other_formulas": [{"formula": "KNdSe2", "space_group": "R-3m", "share_of_atoms": 0.364, "formation_energy_eV_per_atom": -2.036, "structure_is_by_analogy": true}, {"formula": "Nd2PaSe5", "space_group": "Pnma", "share_of_atoms": 0.364, "formation_energy_eV_per_atom": -2.027, "structure_is_by_analogy": true}, {"formula": "K2PaSe3", "space_group": "C2/m", "share_of_atoms": 0.273, "formation_energy_eV_per_atom": -1.662, "structure_is_from": "Alexandria"}], "energy_above_that_mixture_meV_per_atom": 23}, "structure": {"cell": {"a": 7.398, "b": 12.747, "c": 8.037, "beta": 108.1}, "sites": [["K", "4g", 0, 0.1692, 0], ["Nd", "4h", 0, 0.334, 0.5], ["Pa", "2c", 0, 0, 0.5], ["Se", "4i", 0.2515, 0, 0.2913], ["Se", "8j", 0.2323, 0.1624, 0.7091]], "relaxed_in": "r²SCAN+rVV10", "before_relaxation": {"source": "a calculated one from the Alexandria database", "space_group": "C2/m", "cell": {"a": 7.443, "b": 12.8, "c": 8.237, "beta": 107.77}, "sites": [["K", "4g", 0, 0.1695, 0], ["Nd", "4h", 0, 0.3338, 0.5], ["Pa", "2c", 0, 0, 0.5], ["Se", "4i", 0.2504, 0, 0.2962], ["Se", "8j", 0.2296, 0.1615, 0.7044]]}}, "notes_on_the_results": {"notes": ["Through its 6 Se, Nd shares edges with 3 Nd and 3 Pa. Through its 6 Se, Pa shares edges with 6 Nd. That count leaves out K.", "The magnetic order is undecided, since the lowest states are too close to rank with confidence.", "The band gap is indirect, from Γ to the zone-boundary point k = (0, 1, 0). Both edges of the gap belong to the majority spin. The least direct gap within one spin lies at the zone-boundary point k = (0, 1, 0). r²SCAN puts the filled 5f levels of protactinium too high and the empty ones too low, so the real gap may be much wider than r²SCAN's. Here k is in the reciprocal axes of the conventional cell.", "In VASP's r²SCAN, the gap with spin–orbit coupling is 0.67 eV, against 0.77 eV without it."]}, "run_times": {"relaxation_and_ground_state": ["The learned potential PET-OMat, first guess at the structure, which DFT may not use (11 atoms): 9 s on 4 vCPUs (AMD EPYC).", "Our DFT code, r²SCAN+rVV10 single point, 7 runs (11 atoms): from 12 s (32 k-points, light settings) to 26 s (24 k-points, spin-polarised) on 4 vCPUs (Intel Xeon), summing to 2.5 min.", "Our DFT code, r²SCAN+rVV10 single point, 9 runs (spin-polarised): from 16 s (22 atoms, 21 k-points, light settings) to 34 s (11 atoms, 128 k-points) on 16 vCPUs, summing to 3.1 min.", "Our DFT code, r²SCAN+rVV10 relaxation (11 atoms, 63 k-points, spin-polarised, 5 steps): 24 s on 16 vCPUs (Intel Xeon).", "Our DFT code, r²SCAN+rVV10 single point with band energies, 2 runs (11 atoms, 108 k-points, spin-polarised): 31 s (bands at 10 k-points) and 52 s (bands at 136 k-points) on 16 vCPUs (Intel Xeon)."]}}